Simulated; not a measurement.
{"formula": "Sc6Ni5Zn", "space_group": "Cmmm", "property": "relaxed structure and formation energy", "method": {"name": "r²SCAN", "program": "dft", "known_error": "On alloys and other crystals with few anions or none in our tests, it missed measured formation enthalpies by 0.05 eV per atom and volumes by 1.5% on average. Its competing phases and elements may have used any of our builds. Put on one zero, their energies agreed within 0.13 meV per atom in nine of ten, but about one magnetic run in fifty ended in another state."}, "notes": ["A learned potential took the relaxation's first steps, and DFT finished it. No distortion of lower symmetry was looked for, except any that an order of spins or orbitals brings, so the crystal may be unstable against one.", "The hull is built from a list of measured and predicted phases of these elements, in the same method. Most of those were relaxed by a learned potential and then loosely by DFT, which in a few left the potential's cell as it was.", "In our tests the cohesive energies of 22 transition metals missed by 0.4 eV per atom on average, and a compound carries its elements' errors in proportion.", "The states at the Fermi level are averaged over about 0.1 eV.", "A label such as Sc1 counts that element's sites, in the structure's order.", "The formation energy is relative to hcp Sc (ferromagnetic in r²SCAN, unlike the real metal; the moments lower that metal by about 40 meV per Sc atom), ferromagnetic fcc Ni and hcp Zn.", "Our list of phases has no other structure of this formula, so none was compared."], "values": {"formation_energy_eV_per_atom": -0.445, "energy_above_hull_meV_per_atom": 12, "cohesive_energy_eV_per_atom": 4.52, "band_gap_eV": 0.0, "states_at_fermi_level_per_eV_per_atom": 0.65, "unenhanced_sommerfeld_coefficient_mJ_per_K2_per_mol_of_atoms": 1.54, "density_g_per_cm3": 5.43, "volume_Å3_per_atom": 16.03, "magnetic_order": "none", "dimensions_of_bonding": 3, "is_polar": false, "nearest_neighbours_Å": {"Sc–Ni": 2.7, "Sc–Zn": 2.78}, "neighbours": {"Sc1": "6 Ni (4 at 2.72 and 2 at 2.77 Å), 2 Zn at 2.78 Å and 6 Sc (1 at 3.08, 4 at 3.20 and 1 at 3.29 Å)", "Sc2": "7 Ni at 2.70 to 2.77 Å, 1 Zn at 2.80 Å and 6 Sc at 3.11 to 3.22 Å", "Ni1": "8 Sc (4 at 2.72 and 4 at 2.77 Å), 4 Ni at 3.17 Å and 2 Zn at 3.18 Å", "Ni2": "8 Sc (2 at 2.70, 2 at 2.72 and 4 at 2.74 Å) and 6 Ni (4 at 3.17 and 2 at 3.18 Å)", "Ni3": "8 Sc (2 at 2.74, 4 at 2.76 and 2 at 2.77 Å), 2 Zn at 3.17 Å and 4 Ni (2 at 3.18 and 2 at 3.19 Å)", "Zn": "8 Sc (4 at 2.78 and 4 at 2.80 Å) and 6 Ni (4 at 3.17 and 2 at 3.18 Å)"}, "lowest_mixture_of_other_formulas": [{"formula": "ScNi", "space_group": "Pm-3m", "share_of_atoms": 0.667, "formation_energy_eV_per_atom": -0.466, "structure_is_from": "the Materials Project"}, {"formula": "Sc2NiZn", "space_group": "P4/mmm", "share_of_atoms": 0.333, "formation_energy_eV_per_atom": -0.438, "structure_is_from": "Alexandria"}], "energy_above_that_mixture_meV_per_atom": 12}, "structure": {"cell": {"a": 4.489, "b": 13.47, "c": 6.363}, "sites": [["Sc", "4k", 0, 0, 0.2419], ["Sc", "8n", 0, 0.3302, 0.2466], ["Ni", "2b", 0.5, 0, 0], ["Ni", "4i", 0, 0.1667, 0], ["Ni", "4j", 0, 0.1658, 0.5], ["Zn", "2c", 0.5, 0, 0.5]], "relaxed_in": "r²SCAN", "before_relaxation": {"source": "a calculated one from the Alexandria database", "space_group": "Cmmm", "cell": {"a": 4.522, "b": 13.549, "c": 6.415}, "sites": [["Sc", "4k", 0, 0, 0.2418], ["Sc", "8n", 0, 0.3303, 0.2467], ["Ni", "2b", 0.5, 0, 0], ["Ni", "4i", 0, 0.1671, 0], ["Ni", "4j", 0, 0.1643, 0.5], ["Zn", "2c", 0.5, 0, 0.5]]}}, "notes_on_the_results": {"notes": ["The relaxed crystal is itself among the listed phases, one from Alexandria.", "No lower state came from starting with parallel or opposed spins."]}, "run_times": {"relaxation_and_ground_state": ["The learned potential PET-OMat, first guess at the structure, which DFT may not use (12 atoms): 9 s on 4 vCPUs (AMD EPYC).", "r²SCAN single point, 10 runs (12 atoms): from 16 s (162 k-points, light settings) to 39 s (162 k-points, spin-polarised, light settings) on 4 vCPUs (AMD EPYC), summing to 4.3 min.", "r²SCAN single point (12 atoms, 480 k-points): 12 s on 16 vCPUs (AMD EPYC).", "r²SCAN relaxation, 2 runs (12 atoms, 4 steps): 11 s (192 k-points) and 17 s (480 k-points) on 16 vCPUs (AMD EPYC).", "r²SCAN single point with band energies (12 atoms, 216 k-points, bands at 214 k-points): 13 s on 16 vCPUs (AMD EPYC).", "Together these used 32 vCPU-minutes."]}}